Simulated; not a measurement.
{"formula": "B6As", "space_group": "R-3m", "property": "elastic stiffness", "method": {"name": "r²SCAN, from the stresses under strains of about 1% with the atoms relaxed, at 0 K", "program": "dft", "known_error": "In our tests of r²SCAN on semiconductors and insulators without moments, the bulk modulus was typically 6% from the measured one (167 crystals), and the shear modulus 4%, mostly too high (57)."}, "notes": ["The constants are the independent ones, in Voigt's notation, with x along a and y in the plane of a and b.", "The first three moduli are a polycrystal's, as Hill's means of Reuss's and Voigt's bounds, and they give the sound speeds and the Debye temperature. The hydrostatic bulk modulus is a single crystal's, in the limit of zero pressure. The minimum conductivity is Cahill's estimate of what vibrations alone would carry in the same solid fully disordered, at high temperature, and isn't the crystal's.", "An elastically stable crystal can still have unstable vibrations.", "The remaining notes are on the crystal's structure and ground state.", "The gap in r²SCAN is typically 20 to 30% too narrow, by our tests."], "structure": {"cell": {"a": 6.132, "c": 11.896}, "sites": [["B", "18h", 0.1033, 0.8967, 0.3816], ["B", "18h", 0.1503, 0.8497, 0.5279], ["As", "6c", 0, 0, 0.1004]], "relaxed_in": "r²SCAN", "starting_structure": "a calculated one from the Materials Project"}, "values": {"bulk_modulus_GPa": 191, "shear_modulus_GPa": 184, "young_modulus_GPa": 418, "poisson_ratio": 0.14, "elastically_stable": true, "elastic_constants_GPa": {"C11": 459, "C12": 91.2, "C13": 61.6, "C33": 386, "C44": 187, "C14": -5.6}, "density_g_per_cm3": 3.6, "hydrostatic_bulk_modulus_GPa": 190, "bulk_modulus_bounds_GPa": [190, 192], "shear_modulus_bounds_GPa": [183, 184], "universal_anisotropy_index": 0.03, "bulk_over_shear_modulus": 1.04, "young_moduli_along_x_y_z_GPa": [434, 434, 373], "linear_compressibilities_along_x_y_z_per_TPa": [1.59, 1.59, 2.08], "longitudinal_sound_speed_km_per_s": 11.0, "transverse_sound_speed_km_per_s": 7.15, "mean_sound_speed_km_per_s": 7.84, "debye_temperature_K": 1113, "minimum_lattice_thermal_conductivity_W_per_m_K": 3.2}, "measured": ["Measured: Debye temperature 940 K (boron carbide type, rhombohedral, from elastic constants, from sound velocities).", "Measured: bulk modulus 150 GPa (powder, 300 K, synchrotron X-ray diffraction in a diamond anvil cell).", "Measured: density 3.58 g/cm³ (rhombohedral).", "Measured: density 3.59 g/cm³ (boron carbide type, rhombohedral, 300 K, pycnometric).", "Measured: density 3.583 g/cm³ (boron carbide type, rhombohedral, 300 K, X-ray)."], "ground_state": {"method": "r²SCAN", "program": "dft", "energy_above_hull_meV_per_atom": 0, "magnetic_order": "none"}, "run_times": {"this_property": ["r²SCAN relaxation in a fixed cell for the elastic constants, 4 runs (14 atoms, 175 k-points): from 16 s to 35 s (both of those: 4 steps) on 4 vCPUs (Intel Xeon), summing to 96 s."]}}